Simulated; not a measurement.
{"formula": "NaSmSe2", "space_group": "R-3m", "property": "Bader charges", "method": {"name": "r²SCAN+rVV10, with Bader's analysis of the density", "program": "our DFT code", "known_error": "In our tests on ten compounds of lanthanides with 4f in the core, our DFT code's charge on the lanthanide was 0.03 to 0.08 e higher than VASP's, and no other element's differed by more."}, "notes": ["A Bader charge is not an oxidation state: in a salt it's usually smaller, and in an alloy it also counts how the atoms share the space.", "Our own script averages the atoms' charges, and gives any maximum of the density on a bond between two like atoms of a non-metal or metalloid to those atoms.", "The remaining notes are on the crystal's structure and ground state.", "Sm is calculated as trivalent, with its 4f electrons held in the core, so their moment and levels are left out. Its PAW file is pslibrary's, regenerated with an added f projector that was set by agreement with VASP.", "Sm's empty 4f level may really lie below the conduction band, and narrow the gap.", "The gap in r²SCAN+rVV10 is usually too narrow, unless a real 4f level lies inside it."], "values": {"mean_charges_e": {"Na": 0.86, "Sm": 1.87, "Se": -1.37}, "mean_basin_volumes_Å3": {"Na": 9.6, "Sm": 18.4, "Se": 38.3}}, "structure": {"cell": {"a": 4.191, "c": 20.617}, "sites": [["Na", "3a", 0, 0, 0], ["Sm", "3b", 0, 0, 0.5], ["Se", "6c", 0, 0, 0.2458]], "relaxed_in": "r²SCAN+rVV10", "starting_structure": "a calculated one from the Materials Project"}, "ground_state": {"method": "r²SCAN+rVV10", "program": "our DFT code", "energy_above_hull_meV_per_atom": 0, "magnetic_order_without_4f_moments": "none"}, "notes_on_the_results": {"notes": ["The remaining notes are on the crystal's structure and ground state.", "An estimate puts this formula's other structure higher. It rests on a stored DFT result in VASP's r²SCAN+rVV10, shifted by a fit to the scale of our DFT code's r²SCAN+rVV10. Only the shift depends on a structure that a learned potential relaxed."]}, "run_times": {"this_property": ["Our DFT code, r²SCAN+rVV10 single point with Bader charges (4 atoms, 392 k-points): 9 s on 4 vCPUs (AMD EPYC)."]}}